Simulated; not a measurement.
{"formula": "Ag6Se2F", "space_group": "C2/m", "property": "Bader charges", "method": {"name": "r²SCAN, with Bader's analysis of the density", "program": "our DFT code", "known_error": "In our tests on over 100 crystals, our DFT code's and VASP's mean charges of an element differed by 0.01 e in the median, and by about 0.3 e at most, in perchlorates, where our DFT code's match a calculation with all the electrons."}, "notes": ["Sites are numbered by element in the order of the structure's list, and are given only where an element's atoms differ by 0.05 e or more.", "A Bader charge is not an oxidation state: in a salt it's usually smaller, and in an alloy it also counts how the atoms share the space.", "Our own script averages the atoms' charges, and gives any maximum of the density on a bond between two like atoms of a non-metal or metalloid to those atoms.", "Electrons between the atoms, as in an electride, count as an atom's unless the density has a maximum there."], "values": {"mean_charges_e": {"Ag": 0.32, "Se": -0.58, "F": -0.77}, "charges_of_unlike_sites_e": {"Ag1": 0.3, "Ag2": 0.2, "Ag3": 0.47}, "mean_basin_volumes_Å3": {"Ag": 17.4, "Se": 22.2, "F": 12.0}}, "structure": {"cell": {"a": 9.878, "b": 3.996, "c": 8.2, "beta": 96.25}, "sites": [["Ag", "4i", 0.0357, 0, 0.3213], ["Ag", "4i", 0.3585, 0, 0.4376], ["Ag", "4i", 0.371, 0, 0.0845], ["Se", "4i", 0.2777, 0, 0.7581], ["F", "2a", 0, 0, 0]], "relaxed_in": "r²SCAN", "starting_structure": "a calculated one from the Alexandria database"}, "ground_state": {"method": "r²SCAN", "program": "our DFT code", "energy_above_hull_meV_per_atom": 56, "magnetic_order": "none"}, "run_times": {"this_property": ["Our DFT code, r²SCAN single point with Bader charges (9 atoms, 588 k-points): 14 s on 16 vCPUs (Intel Xeon)."]}}